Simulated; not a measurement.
{"material": "amorphous Zr₈₂Sc₁₈ oxide", "nominal_atomic_percent": {"O": 65.64, "Sc": 6.19, "Zr": 28.18}, "how_its_cells_were_made": "The learned potential PET-MAD-S 1.6 cooled 6 melts of about 99 atoms (starting temperature 3600 to 4300 K) at 81 to 770 K/ps, with its pressure corrected to DFT's, to 45% of their starting temperature, and then to 300 K in a few ps. VASP, in r²SCAN+rVV10 without spin, then relaxed each glass's atoms and volume at 0 K. Springs kept the hot anions from pairing. So fast a quench leaves more disorder than a real glass has, and the composition may really crystallise or unmix.", "cell": "Number 2 of 6. One cell's values scatter about the glass's.", "atoms_in_the_cell": {"O": 65, "Sc": 6, "Zr": 28}, "structure": {"method": "A learned potential's quench, last relaxed in r²SCAN+rVV10 by our DFT code.", "cubic_cell_side_angstrom": 10.818, "positions_angstrom": {"O": [[7.02, 10.12, 5.78], [3.87, 6.8, 9.44], [6.26, 10.06, 3.1], [9.06, 0.8, 6.44], [9.98, 0.84, 10.28], [3.13, 10.12, 5.63], [1.86, 1.23, 6.56], [10.28, 1.93, 1.95], [3.32, 4.65, 10.7], [3.26, 5.0, 3.08], [0.83, 8.84, 2.89], [7.02, 0.76, 0.52], [10.03, 8.71, 10.24], [0.12, 10.59, 8.16], [0.8, 5.7, 6.6], [7.47, 2.95, 5.63], [6.15, 7.84, 4.26], [8.98, 0.96, 3.92], [10.79, 3.82, 10.13], [1.0, 6.31, 9.47], [4.74, 2.55, 8.61], [6.63, 5.41, 4.29], [9.12, 8.73, 3.81], [8.09, 5.94, 10.33], [2.54, 3.86, 8.18], [7.96, 7.91, 6.88], [9.41, 6.25, 4.63], [9.61, 5.73, 8.46], [2.61, 9.98, 8.5], [7.18, 8.8, 0.54], [4.38, 5.96, 5.45], [3.91, 2.1, 2.97], [6.26, 6.96, 1.79], [3.73, 7.27, 1.46], [5.17, 8.4, 6.64], [1.76, 3.37, 1.68], [5.83, 5.6, 7.79], [0.16, 10.5, 5.06], [8.9, 6.85, 1.78], [2.55, 3.35, 5.09], [3.61, 10.48, 3.23], [6.59, 1.83, 3.01], [4.42, 9.8, 0.92], [8.04, 5.33, 6.57], [2.38, 7.9, 6.75], [3.43, 7.88, 3.93], [5.55, 4.61, 1.97], [9.01, 10.39, 1.77], [0.56, 6.44, 1.22], [5.09, 0.85, 5.15], [7.87, 10.69, 8.76], [8.45, 4.03, 2.66], [7.88, 2.83, 8.63], [1.07, 5.97, 3.92], [6.05, 4.4, 10.02], [1.23, 10.8, 1.23], [7.79, 3.2, 0.46], [2.05, 8.57, 0.01], [4.75, 2.08, 0.53], [10.38, 3.56, 4.68], [5.48, 8.99, 9.15], [1.85, 1.36, 9.86], [1.19, 1.55, 3.82], [10.59, 2.81, 7.48], [10.57, 8.45, 6.43]], "Sc": [[5.29, 8.16, 0.21], [6.81, 9.35, 7.64], [2.87, 1.82, 8.24], [6.34, 2.29, 10.06], [10.74, 1.78, 5.59], [9.14, 9.67, 5.6]], "Zr": [[8.43, 4.36, 4.63], [8.46, 10.13, 10.66], [10.47, 7.17, 3.06], [1.04, 10.19, 10.02], [4.38, 4.6, 8.92], [1.36, 3.83, 3.67], [3.86, 3.58, 1.62], [2.73, 9.07, 2.04], [6.36, 6.53, 5.98], [8.26, 1.85, 1.89], [10.72, 0.03, 2.94], [2.49, 6.52, 5.3], [3.09, 1.31, 4.74], [4.93, 9.52, 4.78], [4.89, 6.21, 3.23], [3.8, 8.38, 8.19], [9.36, 1.38, 8.32], [0.63, 4.49, 8.28], [7.65, 4.82, 8.6], [7.14, 1.2, 4.91], [5.11, 0.66, 1.99], [7.39, 5.08, 1.27], [0.62, 2.31, 0.38], [9.77, 6.65, 6.59], [2.34, 6.43, 0.15], [10.01, 6.72, 10.48], [7.47, 8.51, 2.6], [1.37, 9.85, 6.65]]}}, "density": {"method": "The volume that VASP's r²SCAN+rVV10 gave after the learned potential's quench.", "known_error": "It was 4% from the measured density (root mean square) in 45 oxide glasses and dense films.", "g_per_cm3": 5.07}, "thermal_conductivity": {"method": "Calculated by the harmonic theory of Allen and Feldman, in r²SCAN+rVV10 without spin, by our plane-wave PAW DFT code. That relaxed the cell's atoms again at its volume, to 0.003 eV/Å, and found its force constants by perturbation theory, at 500 eV and Γ. They were interpolated to 4×4×4 wavevectors, with the long-ranged forces of the Born charges. A mode's diffusivity sums its couplings to the others by the heat flux, and we gave that sum's delta function a Gaussian's standard deviation of 1.2 meV, which is four spacings of the lower half of the modes. The modes have Bose–Einstein statistics, and the structure is frozen at every temperature. Anharmonicity, the long free paths of sound waves, any electrons' heat and a film's interfaces are left out.", "known_error": "It usually reads low, and it failed its check on films. For about 55 bulk oxide glasses at room temperature, it gave a median 0.8 of the measured value, and 0.65 to 1.1 for eight in ten. About a quarter of those were measured as diffusivities, which we multiplied by our own heat capacities. For 19 oxide and nitride films the median was 0.8 too, but that range was 0.5 to 1.6, and it predicted the changes between one laboratory's films no better than assuming none. In–Zn and In–Ga–Zn oxides read 0.45 to 0.75, and no oxide of Hf or Zr could be checked. Other temperatures are nearly unchecked, and the cold values can be much lower still, as Si₃N₄'s was at 100 K.", "at_300_k_w_per_m_k": 1.06, "along_x_y_and_z_at_300_k_w_per_m_k": [1.14, 0.998, 1.04], "by_temperature_w_per_m_k": {"100 K": 0.496, "150 K": 0.719, "200 K": 0.876, "250 K": 0.984, "300 K": 1.06, "400 K": 1.15, "500 K": 1.2, "600 K": 1.23}}, "dielectric_response": {"method": "Perturbation theory in r²SCAN+rVV10 by our DFT code, on a shifted 2×2×2 mesh, with the ions' part from the harmonic modes at Γ. One soft mode can dominate that part in a cell.", "known_error": "These weren't themselves checked against measurements. In 356 oxide cells both constants were a median 2% above those of a method in VASP, whose static constant erred by about 25% against measured oxides. That one was 1.6 to 1.8 times too high for five of nine films with much La or Zr, and only 0.4 to 0.6 of the four highest measured constants, those of Nb₂O₅, SrTa₂O₆, LaLuO₃ and a bismuth borate.", "electronic_dielectric_constant": 4.53, "static_dielectric_constant": 21.1, "mean_born_charges_e": {"O": -2.55, "Sc": 3.76, "Zr": 5.12}}, "notes_on_the_results": {"remarks": ["2 of the 6 melts showed Bragg peaks at first, and ended amorphous only when cooled again, faster."]}, "run_times": ["r²SCAN+rVV10 relaxation, perturbation theory with a field and Allen–Feldman sums in our DFT code (99 atoms): 522 s on 16 vCPUs (AMD EPYC)."]}